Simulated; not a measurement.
{"formula": "As2Te2S", "space_group": "R-3m", "property": "infrared spectrum", "method": {"name": "r²SCAN+rVV10, from the harmonic vibrations at Γ and the Born charges, with the response to a field in r²SCAN", "program": "dft", "known_error": "In our tests of r²SCAN on 200 measured infrared and Raman lines of 41 crystals, half of the frequencies were within 1.6% and nine in ten within 7%, soft ones worst, but no intensity was compared with a measurement."}, "notes": ["By symmetry, the optical modes are 2A1g + 2Eg, seen in Raman spectra alone; and 2A2u + 2Eu, seen in infrared spectra alone.", "Only a few kinds of bond are examined in naming a mode's motion, so it may also stretch others.", "The lines are at their harmonic, transverse frequencies. Stability away from Γ wasn't calculated. Intensities are areas, averaged over directions and for a mole of the formula as it's written. A relative one has the largest as 100, and is null where symmetry forbids the line. Brackets give the direction of the field that is absorbed. Only the main shares of the kinetic energy are given.", "The values leave out spin–orbit coupling.", "The remaining notes are on the crystal's structure and ground state.", "Without spin–orbit coupling, a narrow gap in r²SCAN+rVV10 of a compound of Sb, Te, Hg or Tl can be too wide as well as too narrow.", "With spin–orbit coupling a gap in r²SCAN+rVV10 is usually too narrow, so it needn't be nearer the real one than the gap without."], "structure": {"cell": {"a": 3.903, "c": 29.137}, "sites": [["As", "6c", 0, 0, 0.3868], ["Te", "6c", 0, 0, 0.224], ["S", "3a", 0, 0, 0]], "relaxed_in": "r²SCAN+rVV10", "starting_structure": "a calculated one from the Alexandria database"}, "values": {"infrared_active_lines": 4, "strongest_line_cm-1": 67, "its_intensity_km_per_mol": 6177, "total_intensity_km_per_mol": 7643, "highest_polar_longitudinal_frequency_cm-1": 256, "lines": [{"frequency_cm-1": 47, "symmetry": "Eg", "relative_intensity": null, "raman_active": true, "kinetic_energy": "Te 52%, As 48%"}, {"frequency_cm-1": 67, "symmetry": "Eu (⊥ c)", "relative_intensity": 100, "raman_active": false, "kinetic_energy": "As 61%, Te 20%, S 19%", "motion": "stretches As–Te"}, {"frequency_cm-1": 82, "symmetry": "A1g", "relative_intensity": null, "raman_active": true, "kinetic_energy": "Te 74%, As 26%"}, {"frequency_cm-1": 145, "symmetry": "Eg", "relative_intensity": null, "raman_active": true, "kinetic_energy": "As 52%, Te 48%", "motion": "stretches As–Te"}, {"frequency_cm-1": 180, "symmetry": "Eu (⊥ c)", "relative_intensity": 17, "raman_active": false, "kinetic_energy": "S 73%, Te 22%"}, {"frequency_cm-1": 194, "symmetry": "A2u (∥ c)", "relative_intensity": 0, "raman_active": false, "kinetic_energy": "Te 40%, As 36%, S 23%", "motion": "stretches As–Te"}, {"frequency_cm-1": 231, "symmetry": "A1g", "relative_intensity": null, "raman_active": true, "kinetic_energy": "As 74%, Te 26%", "motion": "stretches As–Te"}, {"frequency_cm-1": 233, "symmetry": "A2u (∥ c)", "relative_intensity": 7, "raman_active": false, "kinetic_energy": "S 69%, As 29%"}]}, "ground_state": {"method": "r²SCAN+rVV10", "program": "dft", "energy_above_hull_meV_per_atom": 31, "magnetic_order": "none"}, "notes_on_the_results": {"notes": ["The Born charges, as means over directions and each element's atoms, are 5.78 for As, −2.60 for Te and −6.36 for S. A line's dipole needn't follow from the mean Born charges, since their principal values run from 2.23 to 7.55 for As, from −3.58 to −0.64 for Te and from −7.95 to −3.18 for S."]}, "run_times": {"this_property": ["r²SCAN+rVV10 finite-difference Γ-point phonons with their ground state, 2 runs (5 atoms): 22 s (242 k-points) and 42 s (784 k-points) on 16 vCPUs (AMD EPYC).", "r²SCAN DFPT permittivity and Born charges with their ground state (5 atoms, 242 k-points, 2,700-point k-mesh for the density and further k-points of its own for the field's response): 42 s on 16 vCPUs (AMD EPYC).", "Together these used 28 vCPU-minutes."]}}